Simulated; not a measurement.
{"material": "Zr(0001) on TaB(111) (CrB structure)", "family": "metal films on borides", "design": {"metal": "Zr(0001)", "substrate": "TaB(111)"}, "interface": "Zr(0001) on TaB(111) (CrB structure)", "metal_structure": "hcp", "model": "A clean film on a clean face, at 0 K. It is strained to a common cell with at least six of its atoms to a layer, and never to a smaller one or a multiple of that, even where the two lattices match, so it usually meets the face at many different sites. The work of adhesion is the work to part them, or twice the metal's surface energy if that is less. The contact angle follows from it by the Young–Dupré equation.", "method": "r²SCAN+rVV10 with PAW at 450 eV, in the DFT code. The learned potential PET-MAD searched for the face's reconstruction and the film's placing, and DFT relaxed the lowest that it found, with the ceramic's lower half held and the film's outer layers rigid. There is no dipole correction. Each material's crystal and surface energy, and an insulator's band edges, were calculated once beforehand, and aren't among this design's timed runs.", "check_against_measurements": {"summary": "The work of adhesion was compared with published wetting, mostly read at second hand (Samsonov 1973, Passerone 2006 and 2007, and others). Nearly all is of liquid drops, whose works were divided by 0.78, the median ratio of the liquids' measured tensions to the calculated surface energies. On 18 pairs, changes were 1.21 J/m² off, against 1.36 for predicting none. All 18 were calculated to wet fully, though 13 were measured at over 90°, perhaps on oxidised faces. Each value is then twice the metal's surface energy, whatever the substrate. With one disputed pair, Cu on TiB₂, the method is no better than predicting no change. The height is unchecked. Those pairs are all on TiB₂, ZrB₂ and HfB₂, so the other borides are unchecked, as are films of Sb, Bi and compounds.", "properties": {"work of adhesion": {"bar": "missed, with an error in a change of 1.21 J/m² where at most 0.45 was allowed, and 55% of signs right where 80% were needed", "least_change_taken_as_resolved": "1.3 J/m²"}}}, "work_of_adhesion_J_per_m2": 3.9, "work_to_part_J_per_m2": 4.63, "work_to_part_before_sides_relax_J_per_m2": 5.11, "work_to_part_by_PET_MAD_J_per_m2": 4.36, "given_back_as_sides_relax_J_per_m2": {"film": 0.28, "ceramic": 0.2}, "contact_angle_degrees": 0, "metal_surface_energy_J_per_m2": 1.95, "ceramic_surface_energy_mean_of_both_faces_J_per_m2": 3.65, "first_layer_above_highest_ceramic_atom_angstrom": 1.92, "first_layer_to_nearest_ceramic_atom": {"Zr–B": {"least_angstrom": 2.38, "mean_angstrom": 2.58, "film_atoms": 11, "film_atoms_near_the_least": 10, "near_means_within_angstrom": 0.35}, "Zr–Ta": {"least_angstrom": 2.77, "mean_angstrom": 2.93, "film_atoms": 11, "film_atoms_near_the_least": 11, "near_means_within_angstrom": 0.35}}, "in_the_top_angstrom_of_a_cell_of_the_bare_face": "2 B and 2 Ta", "area_angstrom2": 101.7, "film_principal_strains": [0.0254, -0.004], "angle_as_laid_between_film_shortest_in_plane_bond_and_face_shortest_repeat_degrees": 22.3, "k_mesh": [5, 2, 1], "crystals": ["TaB is indexed in Cmcm, with a = 3.272 Å, b = 8.666 Å, c = 3.150 Å, as DFT relaxed it. It started from the Crystallography Open Database's entry 2310099, which PET-MAD relaxed first."], "structure_relaxed_by_PET_MAD": {"cell_angstrom": [[-3.476, 4.393, 0.0], [-12.731, -13.178, 0.0], [0.0, 0.0, 28.153]], "elements": ["B", "B", "B", "B", "B", "Ta", "Ta", "Ta", "Ta", "Ta", "Ta", "Ta", "Ta", "Ta", "Ta", "B", "B", "B", "B", "B", "B", "B", "B", "B", "B", "Ta", "Ta", "Ta", "Ta", "Ta", "Ta", "Ta", "Ta", "Ta", "Ta", "B", "B", "B", "B", "B", "B", "B", "B", "B", "B", "Ta", "Ta", "Ta", "Ta", "Ta", "Ta", "Ta", "Ta", "Ta", "Ta", "B", "B", "B", "B", "B", "B", "B", "B", "B", "B", "Ta", "Ta", "Ta", "Ta", "Ta", "Ta", "Ta", "Ta", "Ta", "Ta", "B", "B", "B", "B", "B", "Zr", "Zr", "Zr", "Zr", "Zr", "Zr", "Zr", "Zr", "Zr", "Zr", "Zr", "Zr", "Zr", "Zr", "Zr", "Zr", "Zr", "Zr", "Zr", "Zr", "Zr", "Zr", "Zr", "Zr", "Zr", "Zr", "Zr", "Zr", "Zr", "Zr", "Zr", "Zr", "Zr", "Zr", "Zr", "Zr", "Zr", "Zr", "Zr", "Zr", "Zr", "Zr", "Zr", "Zr"], "positions_angstrom": [[-11.512, -9.247, 5.5], [-5.724, -4.854, 5.5], [-10.356, -4.854, 5.5], [-3.413, 3.931, 5.5], [-4.569, -0.462, 5.5], [-11.56, -6.908, 5.654], [-5.772, -2.515, 5.654], [-6.928, -6.908, 5.654], [-12.716, -11.3, 5.654], [-4.616, 1.878, 5.654], [-13.857, -8.632, 6.122], [-8.069, -4.24, 6.122], [-9.225, -8.632, 6.122], [-2.282, 0.153, 6.122], [-6.914, 0.153, 6.122], [-10.475, -10.647, 6.036], [-8.163, -1.862, 6.036], [-9.319, -6.254, 6.036], [-2.376, 2.531, 6.036], [-3.531, -1.862, 6.036], [-11.489, -11.541, 7.627], [-9.178, -2.756, 7.627], [-10.334, -7.149, 7.627], [-3.39, 1.636, 7.627], [-4.546, -2.756, 7.627], [-11.594, -9.162, 7.821], [-5.806, -4.769, 7.821], [-10.438, -4.769, 7.821], [-3.495, 4.016, 7.821], [-4.65, -0.377, 7.821], [-12.715, -6.524, 8.265], [-6.927, -2.131, 8.265], [-8.083, -6.524, 8.265], [-13.871, -10.916, 8.265], [-2.296, -2.131, 8.265], [-13.985, -8.538, 8.452], [-8.198, -4.145, 8.452], [-9.354, -8.538, 8.452], [-2.41, 0.248, 8.452], [-7.042, 0.248, 8.452], [-10.33, -9.422, 9.86], [-8.013, -0.637, 9.868], [-9.168, -5.027, 9.818], [-14.949, -9.418, 9.823], [-3.389, -0.638, 9.85], [-11.587, -11.432, 10.017], [-9.276, -2.648, 10.025], [-10.441, -7.048, 10.018], [-3.488, 1.742, 10.017], [-4.648, -2.66, 10.04], [-12.712, -8.785, 10.478], [-6.927, -4.397, 10.463], [-11.567, -4.4, 10.451], [-1.148, 0.002, 10.434], [-5.772, -0.01, 10.505], [-12.834, -6.416, 10.657], [-7.044, -2.022, 10.672], [-8.2, -6.414, 10.632], [-13.985, -10.793, 10.628], [-2.41, -2.029, 10.648], [-13.801, -7.307, 12.086], [-8.027, -2.924, 12.072], [-9.161, -7.275, 12.049], [-2.228, 1.521, 12.124], [-3.352, -2.902, 12.11], [-10.39, -9.329, 12.284], [-8.086, -0.554, 12.32], [-9.334, -4.939, 12.162], [-15.096, -9.3, 12.181], [-3.476, -0.545, 12.213], [-11.557, -6.723, 12.631], [-5.764, -2.333, 12.65], [-6.932, -6.666, 12.59], [-12.68, -11.077, 12.557], [-4.579, 2.148, 12.598], [-12.845, -8.699, 12.888], [-7.044, -4.278, 12.788], [-11.651, -4.229, 12.76], [-1.217, 0.173, 12.706], [-5.789, 0.134, 12.934], [-7.456, 4.924, 14.977], [-4.251, 3.988, 14.984], [-9.9, 3.137, 15.18], [-6.901, 1.74, 14.634], [-8.626, -3.315, 14.622], [-9.431, -0.174, 15.039], [-11.538, -5.182, 15.001], [-12.452, -2.396, 14.62], [-14.122, -7.297, 14.635], [-14.948, -4.338, 15.034], [-17.708, -6.137, 14.801], [-5.062, 2.056, 17.481], [-5.508, 5.312, 17.524], [-7.671, 0.144, 17.572], [-8.021, 3.242, 17.556], [-10.349, -2.035, 17.39], [-10.783, 1.292, 17.545], [-12.963, -3.905, 17.501], [-13.242, -0.71, 17.486], [-15.625, -6.011, 17.483], [-12.532, -7.074, 17.497], [-15.074, -9.064, 17.491], [-7.292, 4.997, 20.084], [-4.239, 3.799, 20.084], [-9.923, 3.001, 20.084], [-6.87, 1.803, 20.084], [-9.078, -3.388, 20.084], [-9.5, -0.194, 20.084], [-11.708, -5.385, 20.084], [-12.131, -2.191, 20.084], [-14.339, -7.382, 20.084], [-14.762, -4.187, 20.084], [-17.392, -6.184, 20.084], [-4.975, 2.069, 22.653], [-5.398, 5.264, 22.653], [-7.606, 0.072, 22.653], [-8.028, 3.267, 22.653], [-10.236, -1.924, 22.653], [-10.659, 1.27, 22.653], [-12.867, -3.921, 22.653], [-13.29, -0.726, 22.653], [-15.498, -5.918, 22.653], [-12.444, -7.116, 22.653], [-15.075, -9.112, 22.653]]}, "structure_relaxed_by_DFT": {"cell_angstrom": [[-3.476, 4.393, 0.0], [-12.731, -13.178, 0.0], [0.0, 0.0, 28.153]], "elements": ["B", "B", "B", "B", "B", "Ta", "Ta", "Ta", "Ta", "Ta", "Ta", "Ta", "Ta", "Ta", "Ta", "B", "B", "B", "B", "B", "B", "B", "B", "B", "B", "Ta", "Ta", "Ta", "Ta", "Ta", "Ta", "Ta", "Ta", "Ta", "Ta", "B", "B", "B", "B", "B", "B", "B", "B", "B", "B", "Ta", "Ta", "Ta", "Ta", "Ta", "Ta", "Ta", "Ta", "Ta", "Ta", "B", "B", "B", "B", "B", "B", "B", "B", "B", "B", "Ta", "Ta", "Ta", "Ta", "Ta", "Ta", "Ta", "Ta", "Ta", "Ta", "B", "B", "B", "B", "B", "Zr", "Zr", "Zr", "Zr", "Zr", "Zr", "Zr", "Zr", "Zr", "Zr", "Zr", "Zr", "Zr", "Zr", "Zr", "Zr", "Zr", "Zr", "Zr", "Zr", "Zr", "Zr", "Zr", "Zr", "Zr", "Zr", "Zr", "Zr", "Zr", "Zr", "Zr", "Zr", "Zr", "Zr", "Zr", "Zr", "Zr", "Zr", "Zr", "Zr", "Zr", "Zr", "Zr", "Zr"], "positions_angstrom": [[-11.512, -9.247, 5.5], [-5.724, -4.854, 5.5], [-10.356, -4.854, 5.5], [-3.413, 3.931, 5.5], [-4.569, -0.462, 5.5], [-11.56, -6.908, 5.654], [-5.772, -2.515, 5.654], [-6.928, -6.908, 5.654], [-12.716, -11.3, 5.654], [-4.616, 1.878, 5.654], [-13.857, -8.632, 6.122], [-8.069, -4.24, 6.122], [-9.225, -8.632, 6.122], [-2.282, 0.153, 6.122], [-6.914, 0.153, 6.122], [-10.475, -10.647, 6.036], [-8.163, -1.862, 6.036], [-9.319, -6.254, 6.036], [-2.376, 2.531, 6.036], [-3.531, -1.862, 6.036], [-11.489, -11.541, 7.627], [-9.178, -2.756, 7.627], [-10.334, -7.149, 7.627], [-3.39, 1.636, 7.627], [-4.546, -2.756, 7.627], [-11.594, -9.162, 7.821], [-5.806, -4.769, 7.821], [-10.438, -4.769, 7.821], [-3.495, 4.016, 7.821], [-4.65, -0.377, 7.821], [-12.715, -6.524, 8.265], [-6.927, -2.131, 8.265], [-8.083, -6.524, 8.265], [-13.871, -10.916, 8.265], [-2.296, -2.131, 8.265], [-13.985, -8.538, 8.452], [-8.198, -4.145, 8.452], [-9.354, -8.538, 8.452], [-2.41, 0.248, 8.452], [-7.042, 0.248, 8.452], [-10.332, -9.419, 9.859], [-8.019, -0.637, 9.872], [-9.172, -5.029, 9.817], [-14.962, -9.414, 9.822], [-3.393, -0.636, 9.842], [-11.605, -11.428, 10.014], [-9.292, -2.65, 10.028], [-10.451, -7.049, 10.017], [-3.507, 1.746, 10.019], [-4.665, -2.66, 10.041], [-12.726, -8.772, 10.467], [-6.936, -4.392, 10.465], [-11.567, -4.397, 10.45], [-1.156, 0.014, 10.445], [-5.776, 0.001, 10.488], [-12.842, -6.4, 10.651], [-7.051, -2.005, 10.659], [-8.207, -6.404, 10.63], [-14.0, -10.775, 10.628], [-2.414, -2.017, 10.647], [-13.799, -7.301, 12.08], [-8.028, -2.928, 12.086], [-9.168, -7.282, 12.055], [-2.242, 1.541, 12.114], [-3.357, -2.905, 12.104], [-10.407, -9.326, 12.288], [-8.105, -0.559, 12.327], [-9.326, -4.94, 12.176], [-15.106, -9.291, 12.19], [-3.487, -0.545, 12.201], [-11.566, -6.719, 12.602], [-5.76, -2.324, 12.609], [-6.943, -6.654, 12.581], [-12.684, -11.062, 12.527], [-4.597, 2.162, 12.602], [-12.834, -8.689, 12.876], [-7.034, -4.278, 12.801], [-11.647, -4.241, 12.766], [-1.231, 0.2, 12.745], [-5.805, 0.14, 12.923], [-7.464, 4.86, 14.921], [-4.269, 3.95, 14.992], [-9.938, 3.124, 15.123], [-6.941, 1.699, 14.631], [-8.64, -3.335, 14.59], [-9.414, -0.139, 15.031], [-11.642, -5.212, 15.007], [-12.533, -2.415, 14.588], [-14.172, -7.352, 14.591], [-14.962, -4.333, 15.018], [-17.782, -6.215, 14.73], [-5.121, 1.988, 17.406], [-5.569, 5.324, 17.455], [-7.676, 0.163, 17.507], [-8.019, 3.212, 17.464], [-10.434, -2.072, 17.294], [-10.882, 1.302, 17.461], [-13.002, -3.869, 17.446], [-13.271, -0.712, 17.423], [-15.686, -6.07, 17.406], [-12.64, -7.094, 17.423], [-15.065, -9.094, 17.428], [-7.322, 5.0, 20.013], [-4.269, 3.802, 20.013], [-9.953, 3.003, 20.013], [-6.899, 1.805, 20.013], [-9.108, -3.386, 20.013], [-9.53, -0.191, 20.013], [-11.738, -5.382, 20.013], [-12.161, -2.188, 20.013], [-14.369, -7.379, 20.013], [-14.792, -4.184, 20.013], [-17.422, -6.181, 20.013], [-5.005, 2.072, 22.582], [-5.427, 5.266, 22.582], [-7.636, 0.075, 22.582], [-8.058, 3.27, 22.582], [-10.266, -1.922, 22.582], [-10.689, 1.273, 22.582], [-12.897, -3.918, 22.582], [-13.319, -0.724, 22.582], [-15.528, -5.915, 22.582], [-12.474, -7.113, 22.582], [-15.105, -9.11, 22.582]]}, "work_of_adhesion_is_capped": "The calculated work to part is larger than the metal's own work of cohesion, so the work of adhesion is the latter. The work to part is the interface's, and a margin of under about 0.1 J/m² doesn't settle which would break first.", "run_times": ["search of a film's placings with PET-MAD (124 atoms): 73 s on 16 vCPUs (AMD EPYC).", "r²SCAN+rVV10 relaxation of a slab, 5 runs (44 to 124 atoms): 77 to 1,145 s each on 16 vCPUs (Intel Xeon)."]}